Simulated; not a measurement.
{"series": "Wet etching of GeH(SiH₃)₂–GeH₃, with 3 further water molecules", "what_changes": "the etchant", "about": "These values are gathered from the members' own records, and the series may have further members that aren't given here. A pair of members is compared in the methods that have both. The methods disagree on it if two put it in opposite orders, each by more than any stated margin, and it's otherwise too close to tell if one is within that margin. Signs are counted likewise. A percentage is null where the mean size is within the margin. Agreement between methods doesn't show that they're right.", "quantities": [{"quantity": "the free-energy barrier at 25 °C, in kJ/mol, as the largest rise from the separate reactants, their complex or an intermediate", "methods_and_checks": ["Each cluster is a free molecule, whose name gives the bond that breaks after a dash, or as atoms 1 and 2 of its SMILES, and one step's rate isn't a film's etch rate. The functionals' values are def2-TZVPD single points by PySCF 2.15.1, in SMD water unless another continuum is named, on B3LYP-D4's structures, which a learned potential proposed, and with B3LYP-D4's vibrations. Any CCSD(T) is Psi4 1.11's DLPNO, with MP2's correction to the basis limit and ωB97M-V's solvation. The separate reactants are the cluster alone, and the etchant with its waters, each at 1 mol/L but for water, which is pure. Every method's barrier is along the path whose top is the lowest found by ωB97M-V, though it may start from a minimum beside that path, and every method's highest free energy is on that same path, which needn't be the lowest by the other methods. These calculations missed their check against measurements. ωB97M-V's barriers are 13 kJ/mol (17%) off on average for molecules in water, and order 49 of 53 clearly different pairs rightly, but its differences are about as far off as the measured ones are large. Against films' etch rates it's 27 kJ/mol (30%) off for Si, Ge and their compounds, and 44 (54%) too low for metals' oxides. It orders only 24 of 35 clear pairs of films rightly, and wrongly makes nitride faster than silica in dilute HF, and Ge slower than Si in H₂O₂.", {"for": ["OH⁻"], "about": "Water's own path also runs in such a bath, so a barrier above water's doesn't mean that this etchant slows the step."}, {"for": ["H₂O₂, as an oxidant", "HO₂⁻, as an oxidant", "peracetic acid, as an oxidant"], "about": "In our oxidations by peroxides, ωB97M-V is on average 14 kJ/mol (about 12% of the barrier) above CCSD(T) at 100 highest saddles whose O–O is over 1.7 Å, by up to 49, but on average level with it at 292 shorter ones. So a barrier with a long O–O is probably too high, and its choice between two mechanisms with unlike O–O lengths is unreliable."}, {"for": ["H₂O₂, as an oxidant", "HO₂⁻, as an oxidant", "peracetic acid, as an oxidant"], "about": "The products' complex is the lowest oxidised form that was found, which may lie further steps beyond the last saddle."}], "members": [{"member": "water", "note": "Direct. Its record lists a doubt.", "ωB97M-V": 187.6, "PBE0-D3(BJ)": 184.9, "r²SCAN-D4": 181.8, "LC-ωPBE-D3(BJ)": 205.4, "ωB97M-V in C-PCM": 191.4}, {"member": "OH⁻", "note": "Direct.", "ωB97M-V": 117.6, "PBE0-D3(BJ)": 114.5, "r²SCAN-D4": 101.5, "LC-ωPBE-D3(BJ)": 127.3, "ωB97M-V in C-PCM": 105.9}, {"member": "HF", "note": "Direct.", "ωB97M-V": 170.3, "PBE0-D3(BJ)": 174.8, "r²SCAN-D4": 164.6, "LC-ωPBE-D3(BJ)": 181.6, "ωB97M-V in C-PCM": 178.4}, {"member": "F⁻", "note": "Direct.", "ωB97M-V": 164.0, "PBE0-D3(BJ)": 169.7, "r²SCAN-D4": 155.1, "LC-ωPBE-D3(BJ)": 178.9, "ωB97M-V in C-PCM": 156.5}, {"member": "HF₂⁻", "note": "Direct. Its record lists a doubt.", "ωB97M-V": 171.3, "PBE0-D3(BJ)": 179.5, "r²SCAN-D4": 175.5, "LC-ωPBE-D3(BJ)": 193.1, "ωB97M-V in C-PCM": 167.7}, {"member": "H₂O₂, as an oxidant", "note": "Oxidation in one step. Its record lists a doubt.", "ωB97M-V": 184.5, "PBE0-D3(BJ)": 159.3, "r²SCAN-D4": 115.7, "LC-ωPBE-D3(BJ)": 216.2, "ωB97M-V in C-PCM": 182.1}, {"member": "HO₂⁻, as an oxidant", "note": "Oxidation in several steps.", "ωB97M-V": 129.1, "PBE0-D3(BJ)": 126.2, "LC-ωPBE-D3(BJ)": 168.2, "ωB97M-V in C-PCM": 128.6}, {"member": "peracetic acid, as an oxidant", "note": "Oxidation in one step. Its record lists a doubt.", "ωB97M-V": 151.3, "PBE0-D3(BJ)": 131.5, "r²SCAN-D4": 94.1, "LC-ωPBE-D3(BJ)": 178.6, "ωB97M-V in C-PCM": 165.6}]}, {"quantity": "the path's highest free energy above the separate reactants at 25 °C, in kJ/mol", "methods_and_checks": ["Each cluster is a free molecule, whose name gives the bond that breaks after a dash, or as atoms 1 and 2 of its SMILES, and one step's rate isn't a film's etch rate. The functionals' values are def2-TZVPD single points by PySCF 2.15.1, in SMD water unless another continuum is named, on B3LYP-D4's structures, which a learned potential proposed, and with B3LYP-D4's vibrations. Any CCSD(T) is Psi4 1.11's DLPNO, with MP2's correction to the basis limit and ωB97M-V's solvation. The separate reactants are the cluster alone, and the etchant with its waters, each at 1 mol/L but for water, which is pure. Every method's barrier is along the path whose top is the lowest found by ωB97M-V, though it may start from a minimum beside that path, and every method's highest free energy is on that same path, which needn't be the lowest by the other methods. These calculations missed their check against measurements. ωB97M-V's barriers are 13 kJ/mol (17%) off on average for molecules in water, and order 49 of 53 clearly different pairs rightly, but its differences are about as far off as the measured ones are large. Against films' etch rates it's 27 kJ/mol (30%) off for Si, Ge and their compounds, and 44 (54%) too low for metals' oxides. It orders only 24 of 35 clear pairs of films rightly, and wrongly makes nitride faster than silica in dilute HF, and Ge slower than Si in H₂O₂.", {"for": ["OH⁻"], "about": "Water's own path also runs in such a bath, so a barrier above water's doesn't mean that this etchant slows the step."}, {"for": ["H₂O₂, as an oxidant", "HO₂⁻, as an oxidant", "peracetic acid, as an oxidant"], "about": "In our oxidations by peroxides, ωB97M-V is on average 14 kJ/mol (about 12% of the barrier) above CCSD(T) at 100 highest saddles whose O–O is over 1.7 Å, by up to 49, but on average level with it at 292 shorter ones. So a barrier with a long O–O is probably too high, and its choice between two mechanisms with unlike O–O lengths is unreliable."}, {"for": ["H₂O₂, as an oxidant", "HO₂⁻, as an oxidant", "peracetic acid, as an oxidant"], "about": "The products' complex is the lowest oxidised form that was found, which may lie further steps beyond the last saddle."}], "members": [{"member": "water", "ωB97M-V": 187.6, "PBE0-D3(BJ)": 184.9, "r²SCAN-D4": 181.8, "LC-ωPBE-D3(BJ)": 205.4, "ωB97M-V in C-PCM": 191.4}, {"member": "OH⁻", "ωB97M-V": 117.6, "PBE0-D3(BJ)": 114.5, "r²SCAN-D4": 101.5, "LC-ωPBE-D3(BJ)": 127.3, "ωB97M-V in C-PCM": 105.9}, {"member": "HF", "ωB97M-V": 170.3, "PBE0-D3(BJ)": 174.8, "r²SCAN-D4": 164.6, "LC-ωPBE-D3(BJ)": 181.6, "ωB97M-V in C-PCM": 178.4}, {"member": "F⁻", "ωB97M-V": 164.0, "PBE0-D3(BJ)": 169.7, "r²SCAN-D4": 155.1, "LC-ωPBE-D3(BJ)": 178.9, "ωB97M-V in C-PCM": 156.5}, {"member": "HF₂⁻", "ωB97M-V": 171.3, "PBE0-D3(BJ)": 179.5, "r²SCAN-D4": 175.5, "LC-ωPBE-D3(BJ)": 193.1, "ωB97M-V in C-PCM": 167.7}, {"member": "H₂O₂, as an oxidant", "ωB97M-V": 184.5, "PBE0-D3(BJ)": 159.3, "r²SCAN-D4": 115.7, "LC-ωPBE-D3(BJ)": 216.2, "ωB97M-V in C-PCM": 182.1}, {"member": "HO₂⁻, as an oxidant", "ωB97M-V": 129.1, "PBE0-D3(BJ)": 126.2, "LC-ωPBE-D3(BJ)": 168.2, "ωB97M-V in C-PCM": 128.6}, {"member": "peracetic acid, as an oxidant", "ωB97M-V": 151.3, "PBE0-D3(BJ)": 131.5, "r²SCAN-D4": 94.1, "LC-ωPBE-D3(BJ)": 178.6, "ωB97M-V in C-PCM": 165.6}]}, {"quantity": "the free energy of the whole reaction with the neutral reagent, between separate molecules with no explicit water at 25 °C, in kJ/mol", "methods_and_checks": ["Each cluster is a free molecule, whose name gives the bond that breaks after a dash, or as atoms 1 and 2 of its SMILES, and one step's rate isn't a film's etch rate. The functionals' values are def2-TZVPD single points by PySCF 2.15.1, in SMD water unless another continuum is named, on B3LYP-D4's structures, which a learned potential proposed, and with B3LYP-D4's vibrations. Any CCSD(T) is Psi4 1.11's DLPNO, with MP2's correction to the basis limit and ωB97M-V's solvation. The separate reactants are the cluster alone, and the etchant with its waters, each at 1 mol/L but for water, which is pure.", "Against eight measured equilibria, ωB97M-V's net reactions are 28 kJ/mol (109%) too favourable for the four in which HF replaces a borate's OH, and 6 (47%) off on average for the rest.", {"for": ["HF"], "about": "Against the NBS tables (Wagman et al., J. Phys. Chem. Ref. Data 11, Suppl. 2, 1982), ωB97M-V in SMD hydrates a lone HF 14 kJ/mol (43%) too weakly, and a water 4 kJ/mol (16%) too strongly, which by itself makes the side with HF too high."}], "members": [{"member": "water", "ωB97M-V": 20.6, "PBE0-D3(BJ)": 32.5, "r²SCAN-D4": 21.9, "LC-ωPBE-D3(BJ)": 26.3, "CCSD(T)": 28.4, "ωB97M-V in C-PCM": 19.9}, {"member": "HF", "ωB97M-V": -11.8, "PBE0-D3(BJ)": 3.6, "r²SCAN-D4": -9.9, "LC-ωPBE-D3(BJ)": -5.0, "CCSD(T)": 0.7, "ωB97M-V in C-PCM": -10.7}, {"member": "H₂O₂, as an oxidant", "ωB97M-V": -329.8, "PBE0-D3(BJ)": -313.9, "r²SCAN-D4": -323.1, "LC-ωPBE-D3(BJ)": -327.6, "CCSD(T)": -334.6, "ωB97M-V in C-PCM": -324.7}, {"member": "peracetic acid, as an oxidant", "ωB97M-V": -333.1, "PBE0-D3(BJ)": -314.9, "r²SCAN-D4": -316.9, "LC-ωPBE-D3(BJ)": -332.0, "CCSD(T)": -335.2, "ωB97M-V in C-PCM": -326.1}], "agreement": {"margin": 4.0, "all methods": {"on_each_member's_sign": {"agree": 3, "disagree": 0, "too_close_to_tell": 1}, "on_each_pair's_order": {"agree": 5, "disagree": 1}}, "PBE0-D3(BJ) against ωB97M-V": {"on_each_member's_sign": {"agree": 3, "disagree": 0, "too_close_to_tell": 1}, "on_each_pair's_order": {"agree": 5, "disagree": 0, "too_close_to_tell": 1}, "mean_difference": 15.4, "mean_absolute_difference_as_percent_of_the_mean_size": 8.8, "mean_absolute_difference_in_changes_between_members_as_percent_of_their_mean_size": 1.4}, "r²SCAN-D4 against ωB97M-V": {"on_each_member's_sign": {"agree": 4, "disagree": 0}, "on_each_pair's_order": {"agree": 5, "disagree": 0, "too_close_to_tell": 1}, "mean_difference": 6.53, "mean_absolute_difference_as_percent_of_the_mean_size": 3.8, "mean_absolute_difference_in_changes_between_members_as_percent_of_their_mean_size": 3.6}, "LC-ωPBE-D3(BJ) against ωB97M-V": {"on_each_member's_sign": {"agree": 4, "disagree": 0}, "on_each_pair's_order": {"agree": 5, "disagree": 0, "too_close_to_tell": 1}, "mean_difference": 3.95, "mean_absolute_difference_as_percent_of_the_mean_size": 2.3, "mean_absolute_difference_in_changes_between_members_as_percent_of_their_mean_size": 1.5}, "CCSD(T) against ωB97M-V": {"on_each_member's_sign": {"agree": 3, "disagree": 0, "too_close_to_tell": 1}, "on_each_pair's_order": {"agree": 5, "disagree": 0, "too_close_to_tell": 1}, "mean_difference": 3.35, "mean_absolute_difference_as_percent_of_the_mean_size": 3.9, "mean_absolute_difference_in_changes_between_members_as_percent_of_their_mean_size": 4.5}, "ωB97M-V in C-PCM against ωB97M-V": {"on_each_member's_sign": {"agree": 4, "disagree": 0}, "on_each_pair's_order": {"agree": 5, "disagree": 0, "too_close_to_tell": 1}, "mean_difference": 3.13, "mean_absolute_difference_as_percent_of_the_mean_size": 2.0, "mean_absolute_difference_in_changes_between_members_as_percent_of_their_mean_size": 2.0}}}]}